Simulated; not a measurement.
{"material": "amorphous Al₇₇Y₂₃ oxide", "nominal_atomic_percent": {"Al": 30.8, "O": 60.0, "Y": 9.2}, "how_its_cells_were_made": "The learned potential PET-MAD-S 1.6 cooled 6 melts of about 100 atoms (starting temperature 3400 to 4100 K) at 76 to 90 K/ps, with its pressure corrected to DFT's, to 45% of their starting temperature, and then to 300 K in a few ps. VASP, in r²SCAN+rVV10 without spin, then relaxed each glass's atoms and volume at 0 K. Springs kept the hot anions from pairing. So fast a quench leaves more disorder than a real glass has, and the composition may really crystallise or unmix.", "cell": "Number 5 of 6. One cell's values scatter about the glass's.", "atoms_in_the_cell": {"Al": 31, "O": 60, "Y": 9}, "structure": {"method": "A learned potential's quench, last relaxed in r²SCAN+rVV10 by our DFT code.", "cubic_cell_side_angstrom": 10.484, "positions_angstrom": {"Al": [[5.0, 3.07, 3.41], [2.89, 8.52, 3.72], [7.06, 1.16, 5.63], [4.62, 2.96, 6.45], [5.09, 2.62, 9.64], [5.43, 6.56, 3.18], [0.09, 7.53, 4.02], [3.08, 8.49, 0.64], [5.3, 5.25, 8.09], [2.3, 2.85, 1.08], [8.58, 7.76, 1.18], [0.91, 1.06, 7.08], [9.25, 6.94, 6.49], [2.64, 0.42, 9.55], [8.1, 2.01, 8.04], [2.35, 3.33, 8.91], [4.83, 10.08, 5.8], [4.26, 0.9, 1.29], [1.08, 5.78, 1.4], [7.93, 3.2, 3.4], [9.83, 1.33, 3.98], [10.33, 2.25, 9.51], [1.61, 8.99, 6.48], [7.21, 7.87, 8.76], [8.18, 6.1, 3.74], [4.28, 7.78, 8.14], [5.84, 0.12, 8.43], [7.32, 4.39, 6.07], [5.82, 8.58, 0.6], [8.94, 9.68, 6.65], [2.03, 5.98, 7.29]], "O": [[3.75, 2.06, 2.6], [3.54, 3.43, 10.38], [5.83, 4.47, 9.6], [6.54, 9.35, 9.53], [1.36, 4.44, 8.01], [7.62, 7.0, 10.21], [5.61, 1.9, 0.82], [10.3, 5.82, 0.19], [9.9, 0.9, 0.02], [8.65, 2.98, 9.53], [7.65, 2.72, 6.45], [5.64, 4.46, 6.56], [4.93, 4.78, 2.86], [1.84, 5.27, 5.7], [7.62, 0.28, 7.38], [5.92, 6.92, 7.96], [4.36, 7.89, 9.93], [9.63, 6.14, 4.77], [0.87, 0.83, 3.31], [3.89, 3.2, 4.87], [3.65, 5.87, 8.31], [4.92, 9.34, 7.4], [1.46, 8.39, 4.82], [5.33, 7.06, 1.53], [5.24, 1.32, 6.32], [1.05, 3.21, 10.33], [0.17, 9.86, 7.19], [6.42, 10.05, 5.07], [0.35, 6.81, 7.31], [2.41, 0.1, 6.46], [9.67, 8.38, 2.74], [1.73, 1.58, 8.61], [8.38, 6.15, 2.04], [7.92, 3.34, 1.69], [2.28, 6.77, 0.47], [2.23, 8.88, 2.16], [6.51, 1.78, 8.88], [9.24, 8.42, 5.36], [1.1, 6.43, 3.02], [8.53, 8.15, 7.68], [6.5, 2.23, 3.98], [8.78, 0.73, 2.63], [7.4, 4.64, 4.33], [9.76, 8.63, 0.19], [1.99, 9.32, 9.93], [3.97, 3.14, 8.04], [3.9, 7.08, 3.91], [2.49, 1.07, 0.74], [6.84, 7.21, 4.0], [2.63, 7.82, 7.36], [7.27, 8.99, 1.57], [9.49, 3.04, 4.17], [4.33, 0.75, 9.32], [3.8, 9.86, 4.4], [4.5, 9.66, 1.22], [8.49, 5.34, 6.91], [8.84, 0.51, 5.23], [9.92, 1.98, 7.74], [2.07, 4.35, 1.95], [1.05, 2.2, 5.72]], "Y": [[2.58, 1.26, 4.48], [0.01, 4.06, 6.16], [2.78, 5.19, 3.88], [4.21, 5.62, 0.34], [0.5, 7.56, 9.43], [7.83, 1.36, 0.74], [0.36, 10.07, 1.5], [7.86, 9.35, 3.68], [8.24, 4.89, 0.17]]}}, "density": {"method": "The volume that VASP's r²SCAN+rVV10 gave after the learned potential's quench.", "known_error": "It was 4% from the measured density (root mean square) in 45 oxide glasses and dense films.", "g_per_cm3": 3.74}, "thermal_conductivity": {"method": "Calculated by the harmonic theory of Allen and Feldman, in r²SCAN+rVV10 without spin, by our plane-wave PAW DFT code. That relaxed the cell's atoms again at its volume, to 0.003 eV/Å, and found its force constants by perturbation theory, at 500 eV and Γ. They were interpolated to 4×4×4 wavevectors, with the long-ranged forces of the Born charges. A mode's diffusivity sums its couplings to the others by the heat flux, and we gave that sum's delta function a Gaussian's standard deviation of 1.4 meV, which is four spacings of the lower half of the modes. The modes have Bose–Einstein statistics, and the structure is frozen at every temperature. Anharmonicity, the long free paths of sound waves, any electrons' heat and a film's interfaces are left out.", "known_error": "It usually reads low, and it failed its check on films. For about 55 bulk oxide glasses at room temperature, it gave a median 0.8 of the measured value, and 0.65 to 1.1 for eight in ten. About a quarter of those were measured as diffusivities, which we multiplied by our own heat capacities. For 19 oxide and nitride films the median was 0.8 too, but that range was 0.5 to 1.6, and it predicted the changes between one laboratory's films no better than assuming none. In–Zn and In–Ga–Zn oxides read 0.45 to 0.75, and no oxide of Hf or Zr could be checked. Other temperatures are nearly unchecked, and the cold values can be much lower still, as Si₃N₄'s was at 100 K.", "at_300_k_w_per_m_k": 1.24, "along_x_y_and_z_at_300_k_w_per_m_k": [1.24, 1.34, 1.13], "by_temperature_w_per_m_k": {"100 K": 0.511, "150 K": 0.776, "200 K": 0.978, "250 K": 1.13, "300 K": 1.24, "400 K": 1.38, "500 K": 1.46, "600 K": 1.51}}, "dielectric_response": {"method": "Perturbation theory in r²SCAN+rVV10 by our DFT code, on a shifted 2×2×2 mesh, with the ions' part from the harmonic modes at Γ. One soft mode can dominate that part in a cell.", "known_error": "These weren't themselves checked against measurements. In 356 oxide cells both constants were a median 2% above those of a method in VASP, whose static constant erred by about 25% against measured oxides. That one was 1.6 to 1.8 times too high for five of nine films with much La or Zr, and only 0.4 to 0.6 of the four highest measured constants, those of Nb₂O₅, SrTa₂O₆, LaLuO₃ and a bismuth borate.", "electronic_dielectric_constant": 3.09, "static_dielectric_constant": 11.8, "mean_born_charges_e": {"Al": 2.76, "O": -1.97, "Y": 3.61}}, "run_times": ["r²SCAN+rVV10 relaxation, perturbation theory with a field and Allen–Feldman sums in our DFT code (100 atoms): 347 s on 16 vCPUs (AMD EPYC)."]}